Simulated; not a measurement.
{"formula": "NiRhAl2", "space_group": "P4/mmm", "property": "plasma frequency and Fermi velocity", "method": {"name": "r²SCAN", "program": "The DFT code and BoltzTraP2 26.3.1", "known_error": "In our tests on 28 metals, its plasma frequencies missed the measured ones by 13% in the median and were mostly too high, most of all in the magnets Fe and FeSn, at 1.7 and 2.6 times the measured."}, "notes": ["BoltzTraP2 interpolated the bands from 6080 irreducible k-points. The sums over the Fermi surface are at 300 K, without spin–orbit coupling. The plasma frequency is Drude's, unscreened. All electrons are taken to have one mean free path λ, which isn't calculated. Correlations that make electrons heavier are left out."], "values": {"plasma_frequency_eV": 5.34, "rms_fermi_velocity_1e5_m_per_s": 5.97, "resistivity_times_mean_free_path_1e-16_ohm_m2": 11.1, "lowest_plasma_frequency_eV": 5.02, "highest_plasma_frequency_eV": 5.5, "resistivity_times_mean_free_path_along_best_axis_1e-16_ohm_m2": 10.2, "resistivity_times_mean_free_path_along_worst_axis_1e-16_ohm_m2": 11.7}, "structure": {"cell": {"a": 2.939, "c": 5.796}, "sites": [["Ni", "1a", 0, 0, 0], ["Rh", "1b", 0, 0, 0.5], ["Al", "2h", 0.5, 0.5, 0.2391]], "relaxed_in": "r²SCAN", "starting_structure": "a calculated one, made by putting other elements into a structure from the Materials Project or the Crystallography Open Database and relaxing it with the learned potential PET-OMat"}, "ground_state": {"method": "r²SCAN", "program": "dft", "energy_above_hull_meV_per_atom": 24, "magnetic_order": "none"}, "notes_on_the_results": {"notes": ["The plasma frequency is 5.50 eV in the ab plane and 5.02 along c, with a root mean square of 5.34. On their own k-mesh, these sums have 0.38 states per eV and atom at the Fermi level.", "The resistivity times λ is 11.7 × 10⁻¹⁶ Ω m² in the ab plane and 10.2 along c, with a harmonic mean of 11.1."]}, "run_times": {"this_property": ["r²SCAN single point with band energies, 7 runs (4 atoms, 968 k-points): from 7 s (bands at 147 k-points) to 16 s (bands at 320 k-points) on 4 vCPUs (AMD EPYC), summing to 69 s.", "r²SCAN single point with band energies, 4 runs (4 atoms, 968 k-points): from 7 s (bands at 2,027 k-points) to 10 s (bands at 2,312 k-points) on 16 vCPUs (AMD EPYC), summing to 34 s.", "BoltzTraP2, band interpolation and Boltzmann transport, 4 runs (4 atoms): from 8 s (3 bands, 147 irreducible k-points) to 48 s (5 bands, 2,312 irreducible k-points) on 4 vCPUs (AMD EPYC), summing to 83 s.", "BoltzTraP2, band interpolation and Boltzmann transport (4 atoms, 5 bands, 6,080 irreducible k-points): 3.8 min on 32 vCPUs (AMD EPYC).", "Together these used 2.3 vCPU-hours."]}}